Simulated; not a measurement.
{"material": "PtSi on AlAs(110)", "family": "semiconductors under one contact", "design": {"semiconductor": "AlAs", "face": "(110)", "contact": "PtSi"}, "name": "PtSi on AlAs(110)", "semiconductor": "AlAs", "semiconductor_face": "(110)", "contact": "PtSi", "contact_structure": "MnP type", "contact_space_group": "Pnma", "spin": "none, so any magnetic order is left out", "terminating_element": null, "segregated_element": null, "method": "Periodic cells of alternating semiconductor and contact, each with two interfaces and its own orientation of the contact, which takes the strain. The learned potential PET-MAD chose each cell's endings and arrangement. Our DFT code then relaxed all but the semiconductor's middle in r²SCAN (PAW, 480 eV). A barrier joins r²SCAN's Fermi level to the bulk's HSE06 band edges through the electrostatic potential in that middle, with spin–orbit coupling in the valence edge. It and the interface energy are means of the cell's two interfaces. The interface energy is against the bulk semiconductor and the strained contact, whose strain energy is the learned potential's, at the chemical potentials given, which are in the middle of any range that is left free, and against the pure element for any added atoms. That with no reservoir has each cell at the potentials that favour it least, of those that the two crystals allow. A relaxation has settled once its forces are under 0.12 eV/Å and the next step promises under 0.03 eV, or once they are under 0.35 eV/Å and two steps have gained under 0.03 eV.", "check_against_measurements": {"summary": "The calculated electron barriers were compared with 84 published values, for cleanly laid metals and a few silicides on 16 semiconductors, and their difference between two semiconductors under one contact was 0.42 eV off (root mean square), or 0.38 eV without two partly finished cases. Diamond, SiC, GaN and ZnO were then set aside, as their barriers had been 0.6 to 1.2 eV off in separate checks of changing the contact, and on the other eleven it was 0.30 eV off, against 0.58 eV for predicting none, with barriers that were 0.16 eV too low on average, and nearly 0.4 eV on ZnS, ZnTe and CdTe. The difference between two contacts on one III–V crystal was worse than predicting none, and so was that between two nitrides or other such compounds on Si or Ge. On Ge, counting a later comparison, six of the seven contacts that were calculated under 0.35 eV measure 0.49 to 0.60. The ordered alloys, InAs, GaSb, AlSb, AlP, BP, BAs, BeTe, CdSe, the polar faces of CdS, compound contacts on any of these but Si and Ge, hole barriers, interface energies and the effect of changing the face are unchecked.", "properties": {"electron barrier": {"bar": "missed, with an error in a change of 0.42 eV, against a bar of 0.40 and 1.50 for predicting no change, once two partly finished cases are counted", "least_change_taken_as_resolved": "0.45 eV"}}, "failed": {"a barrier's change between two contacts on one III–V crystal": "an error in a change of 0.22 eV, against a bar of 0.40 and 0.17 for predicting no change", "a barrier's change between two nitrides or other such compounds on Si or Ge": "an error in a change of 0.36 eV, against a bar of 0.40 and 0.26 for predicting no change"}}, "notes": ["arsenic's chemical potential is against its layers as r²SCAN relaxed them, which lie much further apart than in grey arsenic", "every interface is clean and at 0 K; the search lets the outer 3 to 4 Å of each crystal mix, which for a reactive metal can take up most or all of the contact, as that may be only 11 Å thick", "the search is short and can miss the lowest arrangement, and the barriers have no image lowering or band bending", "the k-mesh is shifted to leave out the zone's centre, so states at a band's very edge aren't sampled; a negative barrier means that the Fermi level lies in the band, and its size is rough", "VASP supplied the band edges' small steps from the k-mesh to the true extrema, and the spin–orbit shift"], "electron_barrier_eV": 1.04, "hole_barrier_eV": 0.96, "hse06_band_gap_eV": 1.99, "interface_energy_J_per_m2": 0.75, "interface_energy_with_no_reservoir_J_per_m2": 1.3, "values_are": "means over the cells", "cells_without_a_result": 0, "barrier_standard_error_eV": 0.08, "barrier_standard_error_is": "from the 0.14 eV by which such a contact's cells usually scatter", "chemical_potentials_against_the_elements_eV": {"Al": -0.63, "As": -0.63, "Pt": -0.69, "Si": -0.69}, "cells": [{"contact_face": "(111)", "contact_strains_percent": [4.8, -2.5], "area_angstrom2": 45.6, "formula": "Al27As25Pt18Si15", "electron_barrier_eV": 1.07, "hole_barrier_eV": 0.92, "interface_energy_J_per_m2": 0.54, "rough_electron_barriers_at_the_semiconductors_upper_and_lower_faces_from_the_field_in_its_middle_eV": [1.19, 0.95], "k_mesh": [4, 4, 1], "largest_force_eV_per_angstrom": 0.038, "relaxation_settled": true, "thickest_mixed_layer_angstrom": 0.8, "contact_atoms": 33, "contact_atoms_over_3.6_angstrom_from_the_semiconductors": 16, "structure_from_the_learned_potential": {"lattice_angstrom": [[4.014, 5.676, 0.0], [-4.014, 5.676, 0.0], [1.111, -0.879, 37.021]], "species": ["Pt", "Pt", "Si", "Si", "Pt", "Si", "Pt", "Al", "Pt", "Pt", "Al", "Al", "As", "As", "As", "As", "Al", "Al", "Al", "Al", "As", "As", "Al", "As", "Al", "As", "Al", "As", "Al", "As", "Al", "As", "Al", "As", "Al", "As", "Al", "As", "Al", "As", "Al", "As", "Al", "As", "Al", "As", "Al", "As", "Al", "As", "As", "Al", "Al", "As", "Al", "As", "As", "Al", "As", "Al", "Al", "Pt", "Pt", "Si", "Pt", "Si", "Pt", "Si", "Si", "Pt", "Pt", "Si", "Pt", "Pt", "Si", "Si", "Si", "Pt", "Pt", "Si", "Pt", "Pt", "Si", "Si", "Si"], "cartesian_positions_angstrom": [[-1.566, 6.948, -16.387], [-0.022, 9.38, -16.055], [2.14, 5.808, -15.188], [0.84, 2.372, -14.878], [2.374, 8.241, -14.85], [-2.46, 5.118, -14.826], [-0.109, 5.061, -14.57], [-0.036, 7.585, -14.269], [2.363, 3.777, -13.645], [-0.075, 0.582, -13.519], [-1.735, 2.814, -12.319], [1.293, 2.16, -12.136], [0.127, 4.425, -12.095], [0.223, 9.997, -12.007], [2.055, 7.176, -10.138], [-2.023, 7.019, -9.974], [0.077, 5.755, -10.031], [-0.048, 11.303, -9.937], [2.024, 8.515, -8.052], [-2.027, 8.512, -8.014], [0.012, 4.279, -8.057], [-0.014, 9.884, -7.977], [0.0, 0.0, -6.021], [-2.007, 7.095, -6.021], [0.0, 5.676, -6.021], [2.007, 7.095, -6.021], [2.007, 2.838, -4.014], [0.0, 9.934, -4.014], [2.007, 8.514, -4.014], [0.0, 4.257, -4.014], [0.0, 0.0, -2.007], [-2.007, 7.095, -2.007], [0.0, 5.676, -2.007], [2.007, 7.095, -2.007], [-2.007, 8.514, 0.0], [0.0, 9.934, 0.0], [-2.007, 2.838, 0.0], [0.0, 4.257, 0.0], [0.0, 0.0, 2.007], [-2.007, 7.095, 2.007], [0.0, 5.676, 2.007], [2.007, 7.095, 2.007], [2.007, 2.838, 4.014], [0.0, 9.934, 4.014], [-2.007, 2.838, 4.014], [0.0, 4.257, 4.014], [0.0, 0.0, 6.021], [-2.007, 7.095, 6.021], [0.0, 5.676, 6.021], [2.007, 7.095, 6.021], [-0.01, 4.246, 7.978], [-1.992, 8.554, 7.986], [1.987, 8.522, 8.019], [0.004, 9.98, 8.156], [-0.021, 5.852, 9.808], [2.068, 7.054, 10.001], [-2.092, 7.079, 9.954], [0.002, 11.19, 10.472], [-0.055, 4.372, 11.738], [-1.951, 8.744, 11.717], [1.797, 8.694, 11.769], [-0.078, 10.026, 12.706], [-2.603, 6.795, 13.264], [-0.188, 2.879, 13.769], [-0.088, 5.381, 14.088], [2.318, 5.438, 14.141], [1.456, 7.92, 14.212], [-0.944, 8.145, 14.167], [-2.39, 4.699, 14.557], [-0.275, 1.193, 15.591], [1.379, 3.522, 15.735], [-0.439, 5.53, 16.444], [-0.248, 8.004, 16.716], [-2.766, 4.793, 16.982], [2.114, 7.916, 16.922], [2.865, 4.981, 16.873], [-2.549, 7.282, 17.297], [-0.353, 3.678, 18.103], [1.232, 6.02, 18.328], [-0.58, 8.035, 19.15], [-0.385, 10.524, 19.412], [-2.907, 7.379, 19.721], [-2.028, 4.646, 19.533], [-1.279, 1.798, 19.579], [1.304, 4.17, 20.009]]}, "structure_relaxed_in_r2scan": {"lattice_angstrom": [[4.014, 5.676, 0.0], [-4.014, 5.676, 0.0], [1.092, -0.788, 37.01]], "species": ["Pt", "Pt", "Si", "Si", "Pt", "Si", "Pt", "Al", "Pt", "Pt", "Al", "Al", "As", "As", "As", "As", "Al", "Al", "Al", "Al", "As", "As", "Al", "As", "Al", "As", "Al", "As", "Al", "As", "Al", "As", "Al", "As", "Al", "As", "Al", "As", "Al", "As", "Al", "As", "Al", "As", "Al", "As", "Al", "As", "Al", "As", "As", "Al", "Al", "As", "Al", "As", "As", "Al", "As", "Al", "Al", "Pt", "Pt", "Si", "Pt", "Si", "Pt", "Si", "Si", "Pt", "Pt", "Si", "Pt", "Pt", "Si", "Si", "Si", "Pt", "Pt", "Si", "Pt", "Pt", "Si", "Si", "Si"], "cartesian_positions_angstrom": [[-1.579, 6.914, -16.464], [0.016, 9.293, -16.129], [2.133, 5.808, -15.126], [0.867, 2.334, -14.88], [2.364, 8.218, -14.817], [-2.486, 5.09, -14.903], [-0.13, 5.043, -14.584], [-0.056, 7.545, -14.302], [2.391, 3.743, -13.665], [-0.053, 0.555, -13.536], [-1.728, 2.789, -12.301], [1.315, 2.13, -12.164], [0.118, 4.443, -12.115], [0.228, 10.002, -12.011], [2.05, 7.181, -10.115], [-2.033, 7.035, -9.961], [0.065, 5.761, -10.042], [-0.05, 11.308, -9.94], [2.019, 8.518, -8.048], [-2.03, 8.52, -8.008], [0.004, 4.288, -8.063], [-0.017, 9.892, -7.972], [0.0, 0.0, -6.021], [-2.007, 7.095, -6.021], [0.0, 5.676, -6.021], [2.007, 7.095, -6.021], [2.007, 2.838, -4.014], [0.0, 9.934, -4.014], [2.007, 8.514, -4.014], [0.0, 4.257, -4.014], [0.0, 0.0, -2.007], [-2.007, 7.095, -2.007], [0.0, 5.676, -2.007], [2.007, 7.095, -2.007], [-2.007, 8.514, 0.0], [0.0, 9.934, 0.0], [-2.007, 2.838, 0.0], [0.0, 4.257, 0.0], [0.0, 0.0, 2.007], [-2.007, 7.095, 2.007], [0.0, 5.676, 2.007], [2.007, 7.095, 2.007], [2.007, 2.838, 4.014], [0.0, 9.934, 4.014], [-2.007, 2.838, 4.014], [0.0, 4.257, 4.014], [0.0, 0.0, 6.021], [-2.007, 7.095, 6.021], [0.0, 5.676, 6.021], [2.007, 7.095, 6.021], [-0.006, 4.247, 7.984], [-1.988, 8.552, 7.984], [1.991, 8.511, 8.03], [0.008, 9.976, 8.142], [-0.001, 5.846, 9.824], [2.088, 7.046, 10.017], [-2.074, 7.068, 9.931], [0.031, 11.17, 10.453], [-0.043, 4.307, 11.725], [-1.904, 8.719, 11.707], [1.799, 8.684, 11.788], [-0.069, 10.034, 12.694], [-2.543, 6.758, 13.244], [-0.128, 2.819, 13.729], [-0.077, 5.356, 14.081], [2.306, 5.4, 14.115], [1.489, 7.974, 14.279], [-0.9, 8.132, 14.123], [-2.386, 4.726, 14.561], [-0.275, 1.14, 15.521], [1.382, 3.484, 15.698], [-0.424, 5.536, 16.417], [-0.25, 8.04, 16.723], [-2.78, 4.902, 17.031], [2.107, 7.874, 16.861], [2.864, 4.949, 16.832], [-2.567, 7.342, 17.305], [-0.408, 3.637, 18.017], [1.218, 5.979, 18.25], [-0.593, 8.138, 19.134], [-0.4, 10.639, 19.482], [-2.92, 7.532, 19.757], [-2.04, 4.683, 19.474], [-1.297, 1.763, 19.515], [1.268, 4.268, 19.992]]}}, {"contact_face": "(010)", "contact_strains_percent": [1.2, 1.1], "area_angstrom2": 68.4, "formula": "Al41As39Pt37Si33", "electron_barrier_eV": 0.98, "hole_barrier_eV": 1.01, "interface_energy_J_per_m2": 0.91, "k_mesh": [6, 2, 1], "largest_force_eV_per_angstrom": 0.038, "relaxation_settled": true, "thickest_mixed_layer_angstrom": 1.3, "contact_atoms": 70, "contact_atoms_over_3.6_angstrom_from_the_semiconductors": 45, "structure_from_the_learned_potential": {"lattice_angstrom": [[0.0, 5.676, 0.0], [-12.041, 0.0, 0.0], [0.463, 2.804, 42.624]], "species": ["Pt", "Pt", "Si", "Si", "Si", "Pt", "Si", "Pt", "Pt", "Pt", "Si", "Pt", "Pt", "Si", "Si", "Al", "Pt", "Al", "Al", "As", "Al", "As", "As", "As", "As", "Al", "As", "Al", "Al", "Al", "Al", "Al", "As", "As", "As", "Al", "As", "Al", "As", "Al", "As", "Al", "As", "Al", "As", "Al", "As", "Al", "As", "Al", "As", "Al", "As", "Al", "As", "Al", "As", "Al", "As", "Al", "As", "Al", "As", "Al", "As", "Al", "As", "Al", "As", "Al", "As", "Al", "As", "Al", "As", "Al", "As", "As", "As", "As", "Al", "Al", "Al", "Al", "Al", "Al", "As", "As", "As", "As", "As", "Al", "Al", "As", "Al", "Pt", "Al", "Si", "Si", "Pt", "Pt", "Pt", "Si", "Si", "Pt", "Pt", "Si", "Si", "Pt", "Pt", "Pt", "Pt", "Si", "Si", "Si", "Si", "Pt", "Pt", "Si", "Si", "Pt", "Pt", "Pt", "Pt", "Si", "Si", "Pt", "Pt", "Si", "Si", "Si", "Si", "Pt", "Pt", "Si", "Si", "Pt", "Pt", "Pt", "Pt", "Si", "Si", "Pt", "Pt", "Si", "Si", "Si", "Si", "Pt", "Pt"], "cartesian_positions_angstrom": [[-8.446, 5.472, -16.398], [-9.059, 2.644, -16.298], [-6.852, 3.653, -16.181], [-4.655, 0.734, -16.136], [-10.773, 0.792, -16.196], [-2.988, 2.561, -15.977], [-0.711, 3.556, -15.943], [-2.397, 5.404, -15.932], [-6.086, 5.33, -14.65], [-5.534, 2.462, -14.612], [-9.756, 4.49, -14.607], [-11.168, 2.463, -14.43], [-12.004, 5.33, -14.422], [-3.933, 4.334, -14.342], [-1.5, 1.54, -14.228], [-7.854, 1.51, -14.378], [-9.503, 0.534, -12.965], [-5.983, 2.937, -12.24], [-1.887, 2.651, -12.021], [-0.062, 4.287, -12.032], [-10.084, 2.829, -12.014], [-3.832, 4.157, -11.974], [-8.089, 4.328, -12.007], [-6.042, 1.471, -10.173], [-10.053, 1.39, -9.995], [-4.002, 5.741, -10.063], [-1.968, 1.381, -9.96], [0.003, 5.638, -9.986], [-8.023, 5.704, -9.996], [-6.01, 2.816, -8.07], [-2.022, 2.858, -8.007], [-10.018, 2.855, -8.002], [-4.034, 4.277, -8.068], [-12.037, 4.228, -7.999], [-8.0, 4.251, -8.019], [0.0, 0.0, -6.021], [-2.007, 1.419, -6.021], [-8.028, 0.0, -6.021], [-10.034, 1.419, -6.021], [-4.014, 0.0, -6.021], [-6.021, 1.419, -6.021], [-10.034, 2.838, -4.014], [0.0, 4.257, -4.014], [-6.021, 2.838, -4.014], [-8.028, 4.257, -4.014], [-2.007, 2.838, -4.014], [-4.014, 4.257, -4.014], [-8.028, 0.0, -2.007], [-10.034, 1.419, -2.007], [-4.014, 0.0, -2.007], [-6.021, 1.419, -2.007], [0.0, 0.0, -2.007], [-2.007, 1.419, -2.007], [-6.021, 2.838, 0.0], [-8.028, 4.257, 0.0], [-2.007, 2.838, 0.0], [-4.014, 4.257, 0.0], [-10.034, 2.838, 0.0], [-12.041, 4.257, 0.0], [-4.014, 0.0, 2.007], [-6.021, 1.419, 2.007], [0.0, 0.0, 2.007], [-2.007, 1.419, 2.007], [-8.028, 0.0, 2.007], [-10.034, 1.419, 2.007], [-2.007, 2.838, 4.014], [-4.014, 4.257, 4.014], [-10.034, 2.838, 4.014], [0.0, 4.257, 4.014], [-6.021, 2.838, 4.014], [-8.028, 4.257, 4.014], [0.0, 0.0, 6.021], [-2.007, 1.419, 6.021], [-8.028, 0.0, 6.021], [-10.034, 1.419, 6.021], [-4.014, 0.0, 6.021], [-6.021, 1.419, 6.021], [-4.003, 4.25, 8.015], [-0.011, 4.259, 8.045], [-8.04, 4.255, 8.043], [-10.049, 2.835, 8.024], [-6.025, 2.85, 8.025], [-2.003, 2.833, 8.035], [-3.97, 5.718, 9.976], [-0.047, 5.679, 10.048], [-8.022, 5.708, 10.031], [-6.003, 1.387, 10.001], [-10.064, 1.378, 10.012], [-1.996, 1.484, 10.095], [-8.03, 4.148, 11.932], [-4.025, 4.402, 11.986], [-5.883, 2.831, 11.958], [-10.122, 2.817, 11.98], [-0.115, 4.274, 12.143], [-2.171, 2.775, 12.238], [-11.607, 2.441, 14.104], [-9.423, 1.324, 14.09], [-3.351, 1.557, 14.115], [-7.198, 4.342, 14.151], [-4.956, 5.349, 14.185], [-11.138, 5.208, 14.234], [-5.657, 2.471, 14.422], [-0.344, 0.8, 15.739], [-10.344, 3.522, 15.807], [-8.673, 5.327, 15.842], [-8.065, 2.514, 15.842], [-6.368, 0.662, 15.855], [-4.116, 3.674, 15.767], [-2.61, 5.548, 15.894], [-1.92, 2.641, 15.961], [-4.993, 5.419, 17.727], [-11.006, 5.441, 17.556], [-3.311, 1.531, 17.607], [-9.375, 1.553, 17.602], [-1.256, 4.43, 17.572], [-7.266, 4.369, 17.62], [-5.577, 2.585, 17.47], [-11.658, 2.611, 17.682], [-6.342, 0.759, 19.42], [-0.317, 0.721, 19.362], [-2.626, 5.368, 19.392], [-8.652, 5.388, 19.389], [-1.963, 2.532, 19.396], [-7.956, 2.548, 19.34], [-4.267, 3.544, 19.328], [-10.274, 3.595, 19.388], [-4.953, 5.436, 21.204], [-10.989, 5.446, 21.16], [-3.323, 1.558, 21.169], [-9.35, 1.566, 21.125], [-1.256, 4.405, 21.168], [-7.256, 4.401, 21.146], [-5.628, 2.602, 21.104], [-11.656, 2.606, 21.148], [-6.288, 0.728, 22.976], [-0.329, 0.73, 22.948], [-2.622, 5.386, 22.973], [-8.639, 5.376, 22.919], [-1.948, 2.546, 22.931], [-7.968, 2.534, 22.874], [-4.217, 3.581, 22.886], [-10.291, 3.594, 22.912], [-4.894, 5.435, 24.833], [-11.02, 5.436, 24.741], [-3.24, 1.566, 24.79], [-9.422, 1.57, 24.588], [-1.274, 4.404, 24.779], [-7.196, 4.409, 24.641], [-5.57, 2.595, 24.595], [-11.702, 2.603, 24.649]]}, "structure_relaxed_in_r2scan": {"lattice_angstrom": [[0.0, 5.676, 0.0], [-12.041, 0.0, 0.0], [0.432, 2.784, 42.631]], "species": ["Pt", "Pt", "Si", "Si", "Si", "Pt", "Si", "Pt", "Pt", "Pt", "Si", "Pt", "Pt", "Si", "Si", "Al", "Pt", "Al", "Al", "As", "Al", "As", "As", "As", "As", "Al", "As", "Al", "Al", "Al", "Al", "Al", "As", "As", "As", "Al", "As", "Al", "As", "Al", "As", "Al", "As", "Al", "As", "Al", "As", "Al", "As", "Al", "As", "Al", "As", "Al", "As", "Al", "As", "Al", "As", "Al", "As", "Al", "As", "Al", "As", "Al", "As", "Al", "As", "Al", "As", "Al", "As", "Al", "As", "Al", "As", "As", "As", "As", "Al", "Al", "Al", "Al", "Al", "Al", "As", "As", "As", "As", "As", "Al", "Al", "As", "Al", "Pt", "Al", "Si", "Si", "Pt", "Pt", "Pt", "Si", "Si", "Pt", "Pt", "Si", "Si", "Pt", "Pt", "Pt", "Pt", "Si", "Si", "Si", "Si", "Pt", "Pt", "Si", "Si", "Pt", "Pt", "Pt", "Pt", "Si", "Si", "Pt", "Pt", "Si", "Si", "Si", "Si", "Pt", "Pt", "Si", "Si", "Pt", "Pt", "Pt", "Pt", "Si", "Si", "Pt", "Pt", "Si", "Si", "Si", "Si", "Pt", "Pt"], "cartesian_positions_angstrom": [[-8.428, 5.458, -16.409], [-9.02, 2.613, -16.298], [-6.83, 3.647, -16.223], [-4.599, 0.774, -16.178], [-10.733, 0.781, -16.204], [-2.966, 2.594, -15.982], [-0.694, 3.576, -15.973], [-2.364, 5.421, -15.952], [-6.022, 5.326, -14.737], [-5.511, 2.497, -14.626], [-9.751, 4.426, -14.676], [-11.18, 2.435, -14.466], [-11.97, 5.318, -14.441], [-3.882, 4.376, -14.337], [-1.498, 1.51, -14.216], [-7.784, 1.466, -14.411], [-9.492, 0.484, -13.071], [-6.053, 3.01, -12.255], [-1.909, 2.638, -12.026], [-0.053, 4.246, -12.028], [-10.099, 2.748, -12.016], [-3.842, 4.14, -11.979], [-8.174, 4.321, -11.953], [-6.052, 1.495, -10.202], [-10.08, 1.396, -9.95], [-4.026, 5.74, -10.074], [-1.981, 1.368, -9.963], [-0.002, 5.62, -9.992], [-8.044, 5.734, -9.98], [-6.018, 2.819, -8.077], [-2.032, 2.85, -8.016], [-10.037, 2.864, -7.994], [-4.042, 4.28, -8.069], [-12.055, 4.231, -7.99], [-8.009, 4.257, -8.015], [0.0, 0.0, -6.021], [-2.007, 1.419, -6.021], [-8.028, 0.0, -6.021], [-10.034, 1.419, -6.021], [-4.014, 0.0, -6.021], [-6.021, 1.419, -6.021], [-10.034, 2.838, -4.014], [0.0, 4.257, -4.014], [-6.021, 2.838, -4.014], [-8.028, 4.257, -4.014], [-2.007, 2.838, -4.014], [-4.014, 4.257, -4.014], [-8.028, 0.0, -2.007], [-10.034, 1.419, -2.007], [-4.014, 0.0, -2.007], [-6.021, 1.419, -2.007], [0.0, 0.0, -2.007], [-2.007, 1.419, -2.007], [-6.021, 2.838, 0.0], [-8.028, 4.257, 0.0], [-2.007, 2.838, 0.0], [-4.014, 4.257, 0.0], [-10.034, 2.838, 0.0], [-12.041, 4.257, 0.0], [-4.014, 0.0, 2.007], [-6.021, 1.419, 2.007], [0.0, 0.0, 2.007], [-2.007, 1.419, 2.007], [-8.028, 0.0, 2.007], [-10.034, 1.419, 2.007], [-2.007, 2.838, 4.014], [-4.014, 4.257, 4.014], [-10.034, 2.838, 4.014], [0.0, 4.257, 4.014], [-6.021, 2.838, 4.014], [-8.028, 4.257, 4.014], [0.0, 0.0, 6.021], [-2.007, 1.419, 6.021], [-8.028, 0.0, 6.021], [-10.034, 1.419, 6.021], [-4.014, 0.0, 6.021], [-6.021, 1.419, 6.021], [-4.008, 4.253, 8.009], [-0.015, 4.273, 8.048], [-8.051, 4.254, 8.036], [-10.064, 2.837, 8.025], [-6.03, 2.855, 8.023], [-2.002, 2.843, 8.031], [-3.98, 5.725, 9.97], [-0.069, 5.673, 10.076], [-8.037, 5.715, 10.018], [-6.017, 1.394, 9.996], [-10.085, 1.379, 10.009], [-2.01, 1.497, 10.082], [-8.052, 4.168, 11.928], [-4.042, 4.409, 11.976], [-5.908, 2.852, 11.939], [-10.13, 2.832, 11.959], [-0.144, 4.26, 12.171], [-2.221, 2.775, 12.222], [-11.57, 2.397, 14.092], [-9.393, 1.296, 14.072], [-3.352, 1.554, 14.117], [-7.199, 4.347, 14.137], [-4.975, 5.348, 14.212], [-11.11, 5.178, 14.244], [-5.662, 2.476, 14.401], [-0.309, 0.78, 15.761], [-10.349, 3.496, 15.8], [-8.64, 5.314, 15.845], [-8.078, 2.511, 15.835], [-6.372, 0.68, 15.858], [-4.105, 3.666, 15.758], [-2.563, 5.522, 15.898], [-1.914, 2.611, 15.92], [-4.985, 5.416, 17.687], [-10.989, 5.438, 17.593], [-3.278, 1.522, 17.596], [-9.362, 1.55, 17.611], [-1.238, 4.402, 17.567], [-7.254, 4.344, 17.625], [-5.564, 2.578, 17.486], [-11.655, 2.6, 17.648], [-6.325, 0.755, 19.392], [-0.316, 0.722, 19.367], [-2.615, 5.353, 19.37], [-8.652, 5.361, 19.376], [-1.946, 2.522, 19.403], [-7.947, 2.523, 19.359], [-4.253, 3.546, 19.33], [-10.283, 3.574, 19.378], [-4.949, 5.436, 21.169], [-10.989, 5.441, 21.154], [-3.308, 1.542, 21.156], [-9.34, 1.545, 21.116], [-1.259, 4.39, 21.152], [-7.26, 4.384, 21.13], [-5.615, 2.599, 21.121], [-11.64, 2.6, 21.152], [-6.271, 0.727, 22.956], [-0.315, 0.724, 22.953], [-2.614, 5.363, 22.947], [-8.629, 5.344, 22.905], [-1.951, 2.521, 22.93], [-7.955, 2.502, 22.855], [-4.224, 3.578, 22.892], [-10.296, 3.592, 22.92], [-4.894, 5.433, 24.795], [-11.016, 5.433, 24.74], [-3.237, 1.555, 24.779], [-9.417, 1.553, 24.562], [-1.279, 4.407, 24.77], [-7.206, 4.38, 24.63], [-5.567, 2.585, 24.607], [-11.695, 2.606, 24.647]]}}, {"contact_face": "(101)", "contact_strains_percent": [4.7, -1.8], "area_angstrom2": 91.1, "formula": "Al53As51Pt49Si41", "electron_barrier_eV": 1.06, "hole_barrier_eV": 0.94, "interface_energy_J_per_m2": 0.81, "rough_electron_barriers_at_the_semiconductors_upper_and_lower_faces_from_the_field_in_its_middle_eV": [0.91, 1.2], "k_mesh": [4, 2, 1], "largest_force_eV_per_angstrom": 0.062, "relaxation_settled": true, "thickest_mixed_layer_angstrom": 1.1, "contact_atoms": 90, "contact_atoms_over_3.6_angstrom_from_the_semiconductors": 58, "structure_from_the_learned_potential": {"lattice_angstrom": [[8.028, 0.0, 0.0], [0.0, 11.353, 0.0], [2.817, -4.042, 41.232]], "species": ["Si", "Si", "Si", "Si", "Pt", "Si", "Pt", "Pt", "Pt", "Si", "Pt", "Pt", "Pt", "Si", "Pt", "Pt", "Pt", "Pt", "Si", "Al", "Al", "Pt", "Al", "As", "Al", "As", "As", "Al", "As", "As", "As", "As", "Al", "Al", "Al", "Al", "Al", "Al", "Al", "As", "As", "As", "As", "Al", "As", "Al", "As", "Al", "As", "Al", "As", "Al", "As", "Al", "As", "Al", "As", "Al", "As", "Al", "As", "Al", "As", "Al", "As", "Al", "As", "Al", "As", "Al", "As", "Al", "As", "Al", "As", "Al", "As", "Al", "As", "Al", "As", "Al", "As", "Al", "As", "Al", "As", "Al", "As", "Al", "As", "Al", "As", "Al", "As", "Al", "As", "Al", "As", "As", "As", "As", "As", "Al", "Al", "Al", "Al", "Al", "As", "Al", "Al", "Al", "As", "As", "As", "As", "Al", "As", "As", "Al", "Pt", "As", "Al", "Al", "Al", "Si", "Pt", "Pt", "Si", "Si", "Pt", "Pt", "Pt", "Pt", "Pt", "Pt", "Pt", "Si", "Pt", "Pt", "Si", "Pt", "Si", "Si", "Si", "Si", "Si", "Si", "Si", "Si", "Si", "Si", "Pt", "Pt", "Pt", "Pt", "Pt", "Pt", "Pt", "Pt", "Pt", "Pt", "Pt", "Pt", "Si", "Si", "Si", "Si", "Si", "Si", "Si", "Si", "Si", "Si", "Si", "Si", "Pt", "Pt", "Pt", "Pt", "Pt", "Pt", "Pt", "Pt", "Pt", "Pt", "Pt", "Pt", "Si", "Si", "Si", "Si", "Si", "Si"], "cartesian_positions_angstrom": [[4.077, 7.135, -15.938], [3.961, 10.953, -15.917], [4.096, 3.426, -15.799], [0.848, 7.309, -15.292], [6.37, 7.225, -15.213], [0.714, 11.06, -15.126], [2.46, 1.576, -15.152], [2.417, 5.354, -15.095], [6.483, 3.369, -15.047], [0.848, 3.482, -15.106], [2.28, 9.263, -15.04], [6.23, 10.98, -14.991], [0.176, 1.474, -13.578], [4.276, 0.633, -13.578], [3.944, 7.448, -13.58], [0.112, 5.825, -13.548], [7.816, 8.953, -13.516], [4.108, 3.046, -13.411], [5.466, 9.329, -13.279], [1.71, 7.61, -12.448], [6.245, 6.854, -12.451], [3.423, 10.132, -12.448], [6.318, 2.586, -12.296], [4.236, 5.231, -12.328], [1.998, 2.588, -12.148], [0.877, 10.75, -12.169], [0.149, 4.186, -11.753], [3.957, 11.242, -10.283], [5.978, 1.355, -10.136], [1.911, 7.126, -9.998], [6.057, 7.06, -9.977], [2.114, 1.484, -9.941], [0.063, 11.488, -9.958], [3.962, 5.791, -9.946], [8.018, 5.62, -9.772], [5.975, 2.754, -8.09], [6.032, 8.559, -8.041], [2.019, 8.567, -8.023], [2.046, 2.867, -7.979], [4.026, 9.963, -8.105], [0.012, 9.962, -8.035], [4.029, 4.262, -8.035], [8.002, 4.137, -7.892], [0.0, 0.0, -6.021], [6.021, 7.095, -6.021], [0.0, 5.676, -6.021], [6.021, 1.419, -6.021], [4.014, 0.0, -6.021], [2.007, 7.095, -6.021], [4.014, 5.676, -6.021], [2.007, 1.419, -6.021], [2.007, 2.838, -4.014], [0.0, 9.934, -4.014], [2.007, 8.514, -4.014], [0.0, 4.257, -4.014], [6.021, 2.838, -4.014], [4.014, 9.934, -4.014], [6.021, 8.514, -4.014], [4.014, 4.257, -4.014], [4.014, 5.676, -2.007], [2.007, 1.419, -2.007], [4.014, 0.0, -2.007], [2.007, 7.095, -2.007], [8.028, 5.676, -2.007], [6.021, 1.419, -2.007], [8.028, 0.0, -2.007], [6.021, 7.095, -2.007], [6.021, 8.514, 0.0], [4.014, 4.257, 0.0], [6.021, 2.838, 0.0], [4.014, 9.934, 0.0], [2.007, 8.514, 0.0], [0.0, 4.257, 0.0], [2.007, 2.838, 0.0], [0.0, 9.934, 0.0], [0.0, 0.0, 2.007], [6.021, 7.095, 2.007], [0.0, 5.676, 2.007], [6.021, 1.419, 2.007], [4.014, 0.0, 2.007], [2.007, 7.095, 2.007], [4.014, 5.676, 2.007], [2.007, 1.419, 2.007], [2.007, 2.838, 4.014], [0.0, 9.934, 4.014], [2.007, 8.514, 4.014], [0.0, 4.257, 4.014], [6.021, 2.838, 4.014], [4.014, 9.934, 4.014], [6.021, 8.514, 4.014], [4.014, 4.257, 4.014], [4.014, 5.676, 6.021], [2.007, 1.419, 6.021], [4.014, 0.0, 6.021], [2.007, 7.095, 6.021], [0.0, 5.676, 6.021], [6.021, 1.419, 6.021], [0.0, 0.0, 6.021], [6.021, 7.095, 6.021], [3.98, 4.148, 7.983], [0.024, 4.226, 8.004], [3.99, 9.98, 8.041], [8.03, 9.972, 8.063], [5.993, 8.582, 7.971], [6.044, 2.82, 8.023], [1.995, 8.538, 8.049], [1.987, 2.735, 8.108], [0.02, 5.838, 9.84], [5.884, 7.006, 9.814], [3.948, 5.553, 9.94], [3.984, 11.457, 10.006], [0.12, 11.393, 10.089], [6.073, 1.429, 10.074], [2.091, 7.161, 10.131], [2.057, 1.558, 10.311], [0.194, 4.353, 11.84], [5.966, 3.157, 11.808], [7.654, 9.61, 11.857], [3.987, 9.992, 11.994], [5.658, 8.058, 11.985], [0.408, 7.049, 12.151], [4.031, 4.718, 12.309], [2.653, 7.909, 12.887], [2.106, 2.996, 12.896], [2.173, 10.984, 13.295], [7.058, 10.905, 13.837], [4.671, 6.704, 13.854], [4.763, 2.893, 13.992], [7.033, 6.925, 14.082], [7.141, 3.192, 14.141], [0.701, 9.061, 14.16], [0.635, 1.363, 14.231], [4.721, 10.955, 14.245], [0.609, 5.137, 14.283], [2.385, 3.298, 15.574], [2.401, 7.201, 15.527], [6.298, 8.756, 15.63], [3.924, 9.031, 15.726], [6.212, 5.008, 15.724], [2.318, 10.894, 15.791], [3.879, 1.378, 15.78], [6.321, 1.26, 15.814], [3.808, 5.195, 15.73], [0.632, 8.758, 16.522], [0.616, 1.192, 16.628], [0.608, 4.932, 16.599], [6.556, 3.198, 17.296], [6.541, 6.959, 17.245], [6.573, 10.703, 17.253], [3.289, 3.316, 17.878], [3.286, 7.104, 17.837], [3.311, 10.845, 18.009], [0.899, 2.996, 18.137], [0.89, 6.778, 18.06], [0.859, 10.52, 18.138], [4.816, 5.294, 18.144], [4.884, 9.05, 18.128], [4.823, 1.513, 18.181], [6.498, 3.429, 19.695], [6.514, 7.193, 19.668], [6.513, 10.983, 19.681], [2.436, 4.894, 19.702], [2.449, 8.65, 19.684], [2.42, 1.082, 19.727], [0.038, 5.221, 19.89], [0.043, 8.976, 19.91], [0.026, 1.432, 19.917], [4.771, 5.011, 20.574], [4.77, 8.764, 20.558], [4.774, 1.203, 20.586], [2.707, 3.093, 21.251], [2.699, 6.89, 21.286], [2.709, 10.652, 21.283], [7.46, 3.304, 22.009], [7.443, 7.094, 21.988], [7.459, 10.856, 21.998], [5.05, 2.986, 22.135], [5.025, 6.803, 22.144], [5.037, 10.556, 22.121], [0.996, 5.314, 22.196], [1.019, 9.084, 22.198], [0.996, 1.511, 22.224], [2.695, 3.403, 23.66], [2.613, 7.179, 23.751], [2.674, 10.969, 23.706], [6.592, 4.903, 23.714], [6.673, 8.736, 23.693], [6.653, 1.097, 23.72], [4.187, 5.234, 23.935], [4.205, 8.975, 23.917], [4.236, 1.393, 23.932], [0.9, 5.11, 24.606], [0.938, 8.872, 24.655], [0.935, 1.218, 24.691]]}, "structure_relaxed_in_r2scan": {"lattice_angstrom": [[8.028, 0.0, 0.0], [0.0, 11.353, 0.0], [2.915, -4.1, 41.207]], "species": ["Si", "Si", "Si", "Si", "Pt", "Si", "Pt", "Pt", "Pt", "Si", "Pt", "Pt", "Pt", "Si", "Pt", "Pt", "Pt", "Pt", "Si", "Al", "Al", "Pt", "Al", "As", "Al", "As", "As", "Al", "As", "As", "As", "As", "Al", "Al", "Al", "Al", "Al", "Al", "Al", "As", "As", "As", "As", "Al", "As", "Al", "As", "Al", "As", "Al", "As", "Al", "As", "Al", "As", "Al", "As", "Al", "As", "Al", "As", "Al", "As", "Al", "As", "Al", "As", "Al", "As", "Al", "As", "Al", "As", "Al", "As", "Al", "As", "Al", "As", "Al", "As", "Al", "As", "Al", "As", "Al", "As", "Al", "As", "Al", "As", "Al", "As", "Al", "As", "Al", "As", "Al", "As", "As", "As", "As", "As", "Al", "Al", "Al", "Al", "Al", "As", "Al", "Al", "Al", "As", "As", "As", "As", "Al", "As", "As", "Al", "Pt", "As", "Al", "Al", "Al", "Si", "Pt", "Pt", "Si", "Si", "Pt", "Pt", "Pt", "Pt", "Pt", "Pt", "Pt", "Si", "Pt", "Pt", "Si", "Pt", "Si", "Si", "Si", "Si", "Si", "Si", "Si", "Si", "Si", "Si", "Pt", "Pt", "Pt", "Pt", "Pt", "Pt", "Pt", "Pt", "Pt", "Pt", "Pt", "Pt", "Si", "Si", "Si", "Si", "Si", "Si", "Si", "Si", "Si", "Si", "Si", "Si", "Pt", "Pt", "Pt", "Pt", "Pt", "Pt", "Pt", "Pt", "Pt", "Pt", "Pt", "Pt", "Si", "Si", "Si", "Si", "Si", "Si"], "cartesian_positions_angstrom": [[4.077, 7.176, -15.943], [3.948, 11.019, -15.929], [4.098, 3.438, -15.846], [0.834, 7.365, -15.242], [6.363, 7.272, -15.231], [0.661, 11.155, -15.079], [2.403, 1.591, -15.174], [2.421, 5.44, -15.102], [6.472, 3.404, -15.111], [0.835, 3.57, -15.008], [2.226, 9.36, -15.062], [6.239, 11.072, -15.024], [0.193, 1.596, -13.5], [4.278, 0.608, -13.586], [3.972, 7.538, -13.592], [0.123, 5.842, -13.559], [7.826, 9.012, -13.556], [4.136, 2.997, -13.447], [5.495, 9.4, -13.254], [1.731, 7.733, -12.441], [6.213, 6.839, -12.516], [3.428, 10.132, -12.402], [6.249, 2.532, -12.269], [4.129, 5.233, -12.418], [2.112, 2.586, -12.095], [0.886, 10.745, -12.134], [0.144, 4.112, -11.823], [3.98, 11.252, -10.254], [6.003, 1.348, -10.096], [1.872, 7.11, -10.014], [6.051, 7.019, -10.028], [2.14, 1.489, -9.906], [0.095, 11.476, -9.932], [3.929, 5.78, -10.009], [8.008, 5.567, -9.798], [5.976, 2.768, -8.074], [6.033, 8.517, -8.062], [2.007, 8.543, -8.033], [2.062, 2.884, -7.958], [4.027, 9.932, -8.111], [0.004, 9.944, -8.021], [4.035, 4.285, -8.052], [8.005, 4.134, -7.888], [0.0, 0.0, -6.021], [6.021, 7.095, -6.021], [0.0, 5.676, -6.021], [6.021, 1.419, -6.021], [4.014, 0.0, -6.021], [2.007, 7.095, -6.021], [4.014, 5.676, -6.021], [2.007, 1.419, -6.021], [2.007, 2.838, -4.014], [0.0, 9.934, -4.014], [2.007, 8.514, -4.014], [0.0, 4.257, -4.014], [6.021, 2.838, -4.014], [4.014, 9.934, -4.014], [6.021, 8.514, -4.014], [4.014, 4.257, -4.014], [4.014, 5.676, -2.007], [2.007, 1.419, -2.007], [4.014, 0.0, -2.007], [2.007, 7.095, -2.007], [8.028, 5.676, -2.007], [6.021, 1.419, -2.007], [8.028, 0.0, -2.007], [6.021, 7.095, -2.007], [6.021, 8.514, 0.0], [4.014, 4.257, 0.0], [6.021, 2.838, 0.0], [4.014, 9.934, 0.0], [2.007, 8.514, 0.0], [0.0, 4.257, 0.0], [2.007, 2.838, 0.0], [0.0, 9.934, 0.0], [0.0, 0.0, 2.007], [6.021, 7.095, 2.007], [0.0, 5.676, 2.007], [6.021, 1.419, 2.007], [4.014, 0.0, 2.007], [2.007, 7.095, 2.007], [4.014, 5.676, 2.007], [2.007, 1.419, 2.007], [2.007, 2.838, 4.014], [0.0, 9.934, 4.014], [2.007, 8.514, 4.014], [0.0, 4.257, 4.014], [6.021, 2.838, 4.014], [4.014, 9.934, 4.014], [6.021, 8.514, 4.014], [4.014, 4.257, 4.014], [4.014, 5.676, 6.021], [2.007, 1.419, 6.021], [4.014, 0.0, 6.021], [2.007, 7.095, 6.021], [0.0, 5.676, 6.021], [6.021, 1.419, 6.021], [0.0, 0.0, 6.021], [6.021, 7.095, 6.021], [3.973, 4.153, 7.979], [0.003, 4.234, 7.997], [3.977, 9.989, 8.036], [8.013, 9.982, 8.08], [5.974, 8.582, 7.979], [6.03, 2.818, 8.032], [1.986, 8.543, 8.063], [1.974, 2.75, 8.097], [-0.02, 5.824, 9.854], [5.855, 7.008, 9.819], [3.926, 5.547, 9.947], [3.939, 11.466, 10.005], [0.097, 11.418, 10.114], [6.033, 1.437, 10.088], [2.07, 7.138, 10.122], [2.034, 1.594, 10.288], [0.116, 4.32, 11.834], [5.913, 3.132, 11.843], [7.612, 9.642, 11.871], [3.931, 9.983, 11.969], [5.6, 8.086, 11.983], [0.396, 7.018, 12.151], [3.986, 4.722, 12.348], [2.628, 7.896, 12.881], [2.017, 3.001, 12.909], [2.084, 10.938, 13.271], [7.024, 10.904, 13.82], [4.658, 6.739, 13.883], [4.773, 2.969, 14.057], [7.012, 6.928, 14.083], [7.147, 3.192, 14.153], [0.669, 8.977, 14.174], [0.597, 1.341, 14.221], [4.689, 10.926, 14.216], [0.566, 5.139, 14.293], [2.38, 3.282, 15.605], [2.399, 7.16, 15.579], [6.282, 8.779, 15.652], [3.916, 9.007, 15.682], [6.199, 5.014, 15.758], [2.296, 10.824, 15.773], [3.842, 1.341, 15.711], [6.282, 1.25, 15.808], [3.813, 5.169, 15.712], [0.609, 8.757, 16.527], [0.621, 1.2, 16.595], [0.615, 4.917, 16.598], [6.551, 3.175, 17.302], [6.542, 6.948, 17.24], [6.551, 10.708, 17.255], [3.299, 3.306, 17.883], [3.305, 7.078, 17.861], [3.303, 10.838, 17.979], [0.913, 2.994, 18.13], [0.908, 6.789, 18.043], [0.854, 10.545, 18.123], [4.827, 5.261, 18.18], [4.882, 9.027, 18.128], [4.822, 1.482, 18.174], [6.532, 3.398, 19.698], [6.55, 7.171, 19.647], [6.543, 10.951, 19.666], [2.45, 4.897, 19.71], [2.473, 8.666, 19.676], [2.451, 1.083, 19.728], [0.068, 5.201, 19.869], [0.075, 8.962, 19.881], [0.055, 1.416, 19.894], [4.795, 4.984, 20.581], [4.813, 8.743, 20.54], [4.812, 1.192, 20.562], [2.741, 3.096, 21.263], [2.728, 6.891, 21.278], [2.752, 10.64, 21.268], [7.507, 3.291, 22.014], [7.49, 7.078, 21.968], [7.512, 10.84, 21.985], [5.103, 2.982, 22.116], [5.079, 6.795, 22.121], [5.096, 10.558, 22.079], [1.028, 5.269, 22.193], [1.062, 9.054, 22.167], [1.047, 1.489, 22.195], [2.785, 3.366, 23.661], [2.67, 7.159, 23.709], [2.774, 10.94, 23.657], [6.638, 4.903, 23.727], [6.713, 8.739, 23.657], [6.734, 1.104, 23.695], [4.242, 5.238, 23.912], [4.265, 8.962, 23.89], [4.322, 1.368, 23.919], [0.973, 5.111, 24.597], [0.996, 8.859, 24.604], [1.039, 1.2, 24.656]]}}], "notes_on_the_results": {"notes": ["the search could add or remove atoms at the chemical potentials given, as if from a reservoir, and the interface energy includes what that gained; had the two crystals been their only source, with pure elements left over, the same cells would give 1.30 J/m², or less if those elements reacted in turn"]}, "run_times": ["structure search with the learned potential PET-MAD, 3 runs (85 to 194 atoms): 574 to 975 s each on 16 vCPUs (AMD EPYC).", "r²SCAN relaxation in our DFT code, 3 runs (85 to 194 atoms): 64 to 420 s each on 16 vCPUs (AMD EPYC).", "r²SCAN single point in our DFT code (85 atoms): 129 s on 16 vCPUs (AMD EPYC).", "r²SCAN single point in our DFT code, 2 runs (150 to 194 atoms): 298 to 506 s each on 16 vCPUs (AMD EPYC)."]}